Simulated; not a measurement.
{"formula": "K2ReI6", "space_group": "P2_1/c", "property": "orbital make-up of the electronic states", "method": {"name": "r²SCAN+rVV10, with Löwdin's projections of the states", "program": "our DFT code", "known_error": "In our tests on 61 crystals, our DFT code and VASP agreed within 0.05 eV on a centre and 1 point on a share nine times in ten, but another choice of orbitals often changes a share by 10 to 60% of itself, and typically moves a centre by 0.1 eV, or by 0.3 for an early metal's d and 0.7 for a metal's p."}, "notes": ["Our DFT code projects the states on free atoms' orbitals, made orthogonal by Löwdin's method, and our own script averages over energy, so counts and shares are approximate.", "A shell's centre is the mean energy of the middle 80% of its filled states, over all its element's atoms, and its marks are the means around their 10% and 90% points. Its count includes its share of the bonds, so a formally empty shell has one too.", "Energies are from the valence-band top, and states are counted down to −12 eV, or −17 for K 3p and I 5p. A shell may have gaps between its marks, so its centre is a mean and needn't be a level. Weight in a distant band can pull a mark far out, and the centre too.", "The shares of the highest filled and the lowest empty state are means over any states that are degenerate with them. Those within 0.3 eV can differ, since a flatter band nearby can outweigh that state.", "The rest of the states lies in shells that aren't named, such as most elements' outer s, or in no orbital, as between the atoms. Most metals' empty p shells aren't projected on, so their neighbours' counts and shares take in part of that weight.", "These states are calculated without spin–orbit coupling, which would split I 5p and Re 5d.", "The remaining notes are on the crystal's structure and ground state.", "Without a U, the gap in r²SCAN+rVV10 of a compound with moments on an open d shell can be several times too narrow.", "With spin–orbit coupling a gap in r²SCAN+rVV10 is usually too narrow, so it needn't be nearer the real one than the gap without.", "The magnetic orders were compared without spin–orbit coupling, which is strong on Re, and can change which is lowest.", "r²SCAN+rVV10 can choose the wrong magnetic order, or give one to a crystal that really has none."], "caution": "The crystal's structure or ground state is in some doubt; see the notes after the results.", "structure": {"cell": {"a": 7.733, "b": 7.987, "c": 13.521, "beta": 124.38}, "sites": [["K", "4e", 0.2763, 0.0705, 0.7504], ["Re", "2a", 0, 0, 0], ["I", "4e", 0.1691, 0.5001, 0.7405], ["I", "4e", 0.2215, 0.7146, 0.0296], ["I", "4e", 0.3247, 0.1932, 0.0365]], "relaxed_in": "r²SCAN+rVV10", "starting_structure": "a measured one from the Crystallography Open Database"}, "values": {"filled_shells": {"K 3p": {"electrons_per_atom": 6.0, "centre_eV": -13.03, "lower_mark_eV": -13.1, "upper_mark_eV": -12.9}, "Re 5d": {"electrons_per_atom": 5.6, "centre_eV": -2.57, "lower_mark_eV": -4.5, "upper_mark_eV": -0.3}, "I 5p": {"electrons_per_atom": 5.4, "centre_eV": -1.65, "lower_mark_eV": -3.5, "upper_mark_eV": -0.3}}, "shares_within_0.3_eV_of_the_valence_band_top_percent": {"I 5p": 78, "Re 5d": 21, "the rest": 1}, "shares_within_0.3_eV_of_the_conduction_band_bottom_percent": {"Re 5d": 76, "I 5p": 19, "the rest": 4}, "shares_of_the_highest_filled_state_percent": {"I 5p": 62, "Re 5d": 37, "the rest": 1}, "shares_of_the_lowest_empty_state_percent": {"Re 5d": 81, "I 5p": 13, "the rest": 6}}, "ground_state": {"method": "r²SCAN+rVV10", "program": "our DFT code", "energy_above_hull_meV_per_atom": 0, "magnetic_order": "antiferromagnetic"}, "notes_on_the_results": {"notes": ["The highest energy at which K 3p holds most of the states is −12.99 eV, and the next band begins 0.30 eV above that.", "The remaining notes are on the crystal's structure and ground state.", "The crystal's relaxation began in space group Pc with 18 atoms in the primitive cell, and ended within 0.03 Å of the higher symmetry of space group P2_1/c.", "The ground state's band edges weren't searched for again with spin–orbit coupling, so its gap with that may be too wide."]}, "run_times": {"this_property": ["Our DFT code, r²SCAN+rVV10 single point with density of states (18 atoms, 48 k-points, 245-point k-mesh for the density of states, spin-polarised): 4.8 min on 16 vCPUs (AMD EPYC)."]}}